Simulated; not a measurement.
{"formula": "HoIr3B2", "space_group": "P6/mmm", "property": "plasma frequency and Fermi velocity", "method": {"name": "r²SCAN", "program": "Our DFT code and BoltzTraP2 26.3.1", "known_error": "In our tests on 28 metals, its plasma frequencies missed the measured ones by 13% in the median and were mostly too high, most of all in the magnets Fe and FeSn, at 1.7 and 2.6 times the measured."}, "notes": ["BoltzTraP2 interpolated the bands from 209 irreducible k-points. The sums over the Fermi surface are at 300 K, without spin–orbit coupling. The plasma frequency is Drude's, unscreened. All electrons are taken to have one mean free path λ, which isn't calculated. Correlations that make electrons heavier are left out.", "The remaining notes are on the crystal's structure and ground state.", "Ho is calculated as trivalent, with its 4f electrons held in the core, so their moment and levels are left out. Its PAW file is pslibrary's, regenerated with an added f projector that was set by agreement with VASP.", "The ground state's values with spin–orbit coupling are our DFT code's without it, plus the changes that VASP finds in r²SCAN, since our DFT code can't add it with our PAW files that hold 4f electrons in the core."], "values": {"plasma_frequency_eV": 4.29, "rms_fermi_velocity_1e5_m_per_s": 5.83, "resistivity_times_mean_free_path_1e-16_ohm_m2": 16.7, "lowest_plasma_frequency_eV": 3.31, "highest_plasma_frequency_eV": 5.77, "resistivity_times_mean_free_path_along_best_axis_1e-16_ohm_m2": 9.81, "resistivity_times_mean_free_path_along_worst_axis_1e-16_ohm_m2": 25.6}, "structure": {"cell": {"a": 5.433, "c": 3.117}, "sites": [["Ho", "1a", 0, 0, 0], ["Ir", "3g", 0.5, 0, 0.5], ["B", "2c", "1/3", "2/3", 0]], "relaxed_in": "r²SCAN", "starting_structure": "a calculated one from the Materials Project"}, "ground_state": {"method": "r²SCAN", "program": "our DFT code", "energy_above_hull_meV_per_atom": 3, "magnetic_order_without_4f_moments": "none"}, "notes_on_the_results": {"notes": ["The plasma frequency is 3.31 eV in the ab plane and 5.77 along c, with a root mean square of 4.29. On their own k-mesh, these sums have 0.28 states per eV and atom at the Fermi level.", "The resistivity times λ is 25.6 × 10⁻¹⁶ Ω m² in the ab plane and 9.81 along c, with a harmonic mean of 16.7."]}, "run_times": {"this_property": ["Our DFT code, r²SCAN single point with band energies, 3 runs (6 atoms, 637 k-points): from 8 s (bands at 96 k-points) to 15 s (bands at 320 k-points) on 4 vCPUs (AMD EPYC), summing to 33 s.", "BoltzTraP2, band interpolation and Boltzmann transport, 2 runs (6 atoms, 5 bands): 12 s (96 irreducible k-points) and 14 s (209 irreducible k-points) on 4 vCPUs (AMD EPYC).", "Together these used 3.9 vCPU-minutes."]}}